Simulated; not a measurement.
{"formula": "MgZn6Ga8", "space_group": "R-3", "property": "optical response and colour of a metal", "method": {"name": "r²SCAN", "program": "dft", "known_error": "In our tests on 21 metals, its reflectance near 633 nm missed the measured one by 4 percentage points in the median, but by 19 to 28 in copper, TiN and AuAl₂, and in an earlier test by 38 in VN."}, "notes": ["The spectrum is that of independent particles, without local fields or spin–orbit coupling. The free electrons' damping isn't calculated, but taken as 0.1 eV. The transitions between bands are smeared by 0.1 eV, and their lifetimes, which would smooth peaks and dips, are left out.", "A reflectance is a flat surface's at normal incidence, and the colour is that of its mirror reflection in daylight. They and ε are means over polarisations. The film is free-standing and has that mean ε, and the sunlight is AM1.5G. The sphere is far smaller than the wavelength, and a value for a range is a mean over photon energy.", "The lowest plasmon is taken as the first energy at which ε₁ rises through zero with an ε₂ under 2, or under 5 if that zero is sharp. The strongest peak of energy loss can lie far higher. Over 8 eV ε₁ often grazes zero, so the plasmon can be many eV wide, and another zero could have counted. Its energy hasn't been tested against measurement."], "values": {"unscreened_plasma_energy_of_free_electrons_eV": 6.6, "least_unscreened_plasma_energy_over_polarisations_eV": 6.27, "polarisation_of_plasmon_and_onset": "along c", "lowest_plasmon_eV": 12.98, "interband_onset_eV": null, "reflectance_percent": {"450 nm": 83, "550 nm": 85, "633 nm": 84, "650 nm": 84}, "permittivity_at_633_nm": {"ε1": -38, "ε2": 27}, "interband_ε2": {"0.5 eV": 213, "0.75 eV": 124, "1 eV": 80, "1.25 eV": 58, "1.5 eV": 43, "2 eV": 25, "3 eV": 10, "5 eV": 1.9}, "plasmonic_quality_−ε1/ε2_at_633_nm": 1.4, "colour_CIELAB": {"L*": 94, "a*": -1, "b*": 1, "C*": 1}, "sunlight_absorbed_by_an_opaque_piece_percent": 15, "daylight_through_a_10_nm_film_percent": 11, "width_of_hyperbolic_range_eV": 0.0, "absorption_of_a_small_sphere_in_water_um2_per_um3": {"400 to 700 nm": 5.4, "700 to 1350 nm": 1.4}, "mean_interband_ε2_from_800_to_2500_nm": 92}, "structure": {"cell": {"a": 7.391, "c": 17.105}, "sites": [["Mg", "3a", 0, 0, 0], ["Zn", "18f", 0.0247, 0.3651, 0.932], ["Ga", "6c", 0, 0, 0.3483], ["Ga", "18f", 0.0191, 0.3253, 0.1124]], "relaxed_in": "r²SCAN", "starting_structure": "a calculated one from the Alexandria database"}, "ground_state": {"method": "r²SCAN", "program": "dft", "energy_above_hull_meV_per_atom": 129, "magnetic_order": "none"}, "notes_on_the_results": {"notes": ["The free electrons' plasma energy is 6.60 eV (6.3 across c and 7.2 along c). The plasmon is given for light polarised along c, where the crystal conducts best. With the transitions between bands, the lowest plasmon lies at 12.98 eV, where that polarisation's ε₁ rises through zero and ε₂, with the free electrons' part, is 0.32.", "For light polarised along c, the ε₂ of the transitions between bands is already over 1 at 0.3 eV, the lowest energy that is looked at, so no onset is given. A clear window, in which it stays under 1 just above the plasmon, is looked for only where the plasmon lies under 5 eV.", "At 633 nm, depending on the polarisation, it reflects 82% across c and 88% along c, a contrast of 6 points.", "The absorption of a small sphere of it in water has no strong, clear peak between 0.5 and 5 eV, but rises to 63 μm² per μm³ by 5 eV. The sphere's plasmon needs ε₁ near −3.5 and a small ε₂."]}, "run_times": {"this_property": ["r²SCAN single point with independent-particle optics (15 atoms, 6×6×6 k-mesh, 174 bands, k·p interpolation between the k-points): 40 s on 16 vCPUs (AMD EPYC)."]}}